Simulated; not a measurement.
{"material": "amorphous SiO₂/largely crystalline HfO₂ with an oxide layer of 75% V and 25% Ge", "family": "dipole layers between amorphous silica and largely crystalline hafnia", "design": {"dopant": "Ge", "codopant": "V", "share": 75}, "added_cations_1e14_per_cm2": {"Ge": 1.81, "V": 5.44}, "method": "Learned potentials made this structure. NEP89 quenched the two films, and PET-MAD relaxed them, and then, with every mass set to 25 u, melted the middle of the stack at 5000 K, held it at 3200 K for 4.5 ps, cooled it to 1400 K in 9 ps and then to 100 K, and relaxed it. r²SCAN at 500 eV (PAW, Γ point, dipole correction) then relaxed it for up to 12 steps, towards 0.12 eV/Å. Atoms tagged 0 stayed where the potentials put them, and those tagged 2 moved as one body. The undoped stacks' and crystalline oxides' values were calculated beforehand in the DFT code, with the same PAW files. A threshold shift is the vacuum step of a blank, which is the same stack with a layer of HfO₂, less this stack's.", "check_against_measurements": "This method missed its check: for six elements, differences between mean shifts were 0.32 V off, where 0.25 was allowed and predicting no change gives 0.44. That supports a large change's direction, and not its size. The other quantities are unchecked. No measured shift was compared for Ge. No measured shift was compared for V.", "limits": "There is no silicon channel, gate metal or fixed charge, and the layer was put at the interface by hand. The potentials have no explicit long-range electrostatics. PET-MAD's energies favour large dipoles more than r²SCAN's do, so it probably exaggerates differences between layers. The slab's free faces can set its gap. The melt's height is fixed by an assumed volume for each oxide, which the added thickness mostly repeats.", "note": "This is one small glass. Its step scatters from glass to glass by 0.6 to 1.2 V, depending on the layer, so only the mean of many is a prediction. A state's shares are as the DFT code divides it among the atoms, and another division would give other shares.", "zero_of_the_shifts": "The blank only adds HfO₂ to HfO₂, which should shift nothing, yet its vacuum step lies 0.26 ± 0.05 V from that of the stack with no layer, for an unknown cause. So the zero of these shifts is unsure by about that much, and those from the blank were mostly more negative than the measured ones.", "threshold_shift_of_all_cells_V": {"mean": -0.283, "standard_error": 0.065, "cells": 126, "mean_from_the_stack_with_no_layer": -0.012}, "r2SCAN": {"vacuum_step_hafnia_less_silica_eV": -0.382, "slab_gap_eV": 1.384, "highest_filled_state_shares": {"O": 0.96, "Si": 0.0, "Hf": 0.04, "V": 0.0, "Ge": 0.0}, "lowest_empty_state_shares": {"O": 0.24, "Si": 0.0, "Hf": 0.04, "V": 0.72, "Ge": 0.0}, "threshold_shift_V": -1.189, "largest_force_left_eV_per_angstrom": 0.11, "dopants": {"Ge": {"effective_coordination_number": 3.99, "oxygen_bond_angstrom": 1.758, "share_of_its_oxygens_on_Si": 0.43, "share_of_its_oxygens_on_Hf": 0.43}, "V": {"effective_coordination_number": 3.94, "oxygen_bond_angstrom": 1.716, "share_of_its_oxygens_on_Si": 0.08, "share_of_its_oxygens_on_Hf": 0.83}}, "Si_O_Si_bridges": 43, "oxygens_on_one_Si": 9, "O_O_bonds": 0}, "structure_from_the_learned_potentials": {"cell_angstrom": [10.5, 10.5, 30.0], "elements": "O Si Si O O Si Si O O Si O O O O O O Si Si O O O O O Si O O O O O Si O O Si Si Si O O O O O Si O Si O O Si O Si O O O O O O Si Si Si O Si O Si O O O O O Si Si Si O O O O O O O Hf O O Hf Hf O Hf O Hf O O Hf O O O Hf O O Hf O Hf O O Hf O O O O Hf O O O Hf Hf O O O Hf O Hf O Hf O O O Hf O Hf O Hf O O O Hf O O Hf O O Hf O Hf O O O Hf O O V O V O V O Ge V O O O O V O V O O O O O O Ge O O O O O", "tags": "011101101001001000001100111100000101100011010011010001100011010011011000122121121211212112122221111211222212211222212111211221121211122122112122111111111111111111111111111", "positions_angstrom": [[3.617, 1.126, 7.554], [0.14, 0.986, 11.828], [7.863, 1.14, 11.994], [7.937, 0.933, 10.387], [2.63, 7.328, 5.727], [0.503, 8.823, 13.314], [2.91, 1.412, 11.603], [6.095, 4.151, 5.964], [5.638, 4.539, 15.784], [1.507, 3.139, 6.35], [9.418, 0.23, 6.181], [2.026, 8.292, 10.206], [2.141, 4.634, 6.111], [0.182, 6.115, 6.173], [5.951, 2.892, 10.346], [10.441, 2.784, 6.018], [6.279, 2.517, 6.155], [1.749, 6.162, 6.503], [7.219, 9.412, 7.033], [8.988, 1.961, 8.104], [0.114, 0.905, 16.749], [9.32, 1.582, 12.553], [2.459, 2.173, 5.453], [8.832, 9.543, 7.134], [3.045, 8.092, 15.682], [3.408, 5.657, 15.736], [9.017, 3.926, 10.052], [0.454, 9.645, 14.702], [9.32, 8.074, 6.738], [2.61, 7.685, 8.823], [4.846, 8.746, 6.494], [6.202, 2.205, 7.753], [6.778, 5.261, 6.955], [6.264, 5.863, 12.543], [9.443, 6.507, 7.109], [0.011, 1.146, 10.219], [6.79, 0.713, 15.316], [1.699, 2.822, 7.945], [9.465, 6.393, 8.741], [7.808, 2.2, 5.703], [2.828, 8.765, 11.551], [6.134, 6.529, 11.037], [3.26, 8.761, 6.271], [7.838, 5.726, 12.895], [5.09, 1.649, 5.438], [9.194, 1.832, 6.479], [2.83, 1.699, 10.034], [10.414, 9.889, 16.209], [9.324, 9.931, 8.632], [10.087, 6.121, 11.265], [3.969, 6.852, 9.137], [2.619, 8.9, 7.748], [6.53, 4.688, 8.455], [3.072, 10.332, 11.712], [5.556, 2.946, 11.9], [3.077, 2.262, 8.581], [6.088, 8.315, 7.4], [6.265, 6.781, 6.91], [9.482, 5.367, 9.982], [1.485, 1.76, 12.305], [3.602, 1.123, 5.923], [4.139, 2.237, 12.236], [8.343, 5.433, 6.61], [1.749, 6.509, 8.111], [1.99, 8.267, 12.864], [0.142, 9.886, 12.143], [5.746, 3.326, 8.832], [9.181, 0.912, 9.327], [5.144, 7.466, 10.138], [5.972, 8.356, 9.033], [3.092, 10.142, 5.42], [4.138, 3.494, 8.681], [8.16, 6.694, 16.097], [0.274, 7.94, 22.556], [0.323, 9.691, 24.511], [9.684, 9.129, 19.922], [1.689, 9.69, 23.036], [4.508, 2.237, 16.306], [9.464, 6.067, 20.849], [6.938, 2.683, 23.055], [8.392, 7.807, 20.559], [5.526, 0.938, 22.566], [0.912, 9.419, 19.182], [4.855, 4.315, 18.631], [9.529, 4.434, 24.147], [0.813, 8.895, 17.186], [8.381, 9.687, 24.576], [3.652, 3.879, 16.882], [7.738, 4.752, 18.649], [8.049, 4.433, 22.768], [2.62, 5.478, 18.124], [6.938, 6.184, 23.054], [3.124, 9.688, 24.57], [8.383, 6.187, 24.576], [1.688, 2.689, 23.033], [0.165, 6.674, 18.636], [3.562, 7.922, 20.654], [5.28, 8.1, 19.337], [6.832, 9.927, 18.278], [6.941, 9.685, 23.05], [0.481, 6.203, 16.125], [4.781, 0.762, 19.037], [5.568, 2.683, 24.527], [5.522, 4.432, 22.568], [1.687, 6.19, 23.036], [2.804, 7.94, 22.752], [2.544, 8.117, 18.896], [8.052, 7.935, 22.763], [9.528, 7.936, 24.146], [5.999, 6.006, 19.136], [6.909, 6.38, 20.866], [5.523, 7.929, 22.567], [8.382, 2.683, 24.58], [9.53, 0.936, 24.145], [5.568, 6.181, 24.527], [5.738, 1.049, 17.144], [0.272, 4.438, 22.555], [3.12, 4.431, 19.839], [6.858, 8.603, 14.747], [1.493, 0.82, 19.101], [0.325, 2.689, 24.512], [2.043, 7.076, 17.102], [7.229, 2.728, 20.645], [4.271, 4.437, 24.148], [5.567, 9.685, 24.517], [0.69, 2.426, 17.862], [1.89, 6.269, 20.855], [2.806, 0.937, 22.75], [8.899, 9.415, 16.457], [4.271, 7.936, 24.148], [0.798, 4.179, 19.594], [7.07, 9.473, 20.859], [7.244, 8.398, 16.76], [2.802, 4.442, 22.752], [0.324, 6.187, 24.513], [3.145, 0.901, 20.346], [0.277, 0.943, 22.554], [4.272, 0.936, 24.147], [5.62, 6.862, 16.992], [9.542, 2.435, 19.097], [8.055, 0.936, 22.76], [9.085, 5.844, 17.489], [3.125, 2.688, 24.563], [3.125, 6.19, 24.568], [5.82, 9.72, 19.682], [5.5, 6.545, 13.83], [0.412, 5.73, 20.09], [6.779, 2.172, 12.599], [6.432, 10.083, 14.122], [5.109, 9.612, 16.59], [0.411, 4.55, 15.494], [3.774, 9.62, 15.458], [7.366, 10.218, 12.637], [2.667, 2.891, 18.361], [9.798, 3.987, 16.797], [7.141, 2.181, 17.928], [7.932, 2.995, 19.188], [5.504, 4.444, 12.441], [5.101, 6.032, 15.501], [4.339, 8.206, 11.344], [4.314, 6.042, 20.383], [2.76, 0.258, 15.897], [2.843, 2.732, 20.96], [4.69, 10.024, 13.927], [10.342, 4.706, 13.84], [9.548, 6.014, 12.948], [4.399, 9.784, 20.883], [2.002, 9.593, 20.909], [7.833, 7.326, 18.594], [1.677, 3.463, 16.034], [9.958, 7.6, 13.506]]}, "structure_after_r2SCAN": {"cell_angstrom": [10.5, 10.5, 30.0], "elements": "O Si Si O O Si Si O O Si O O O O O O Si Si O O O O O Si O O O O O Si O O Si Si Si O O O O O Si O Si O O Si O Si O O O O O O Si Si Si O Si O Si O O O O O Si Si Si O O O O O O O Hf O O Hf Hf O Hf O Hf O O Hf O O O Hf O O Hf O Hf O O Hf O O O O Hf O O O Hf Hf O O O Hf O Hf O Hf O O O Hf O Hf O Hf O O O Hf O O Hf O O Hf O Hf O O O Hf O O V O V O V O Ge V O O O O V O V O O O O O O Ge O O O O O", "tags": "011101101001001000001100111100000101100011010011010001100011010011011000122121121211212112122221111211222212211222212111211221121211122122112122111111111111111111111111111", "positions_angstrom": [[3.617, 1.126, 7.554], [0.188, 0.987, 11.786], [7.921, 1.099, 11.962], [7.958, 0.94, 10.358], [2.63, 7.328, 5.727], [0.604, 8.848, 13.247], [2.954, 1.418, 11.598], [6.095, 4.151, 5.964], [5.941, 4.639, 15.626], [1.507, 3.139, 6.35], [9.418, 0.23, 6.181], [2.068, 8.323, 10.203], [2.141, 4.634, 6.111], [0.182, 6.115, 6.173], [5.97, 2.887, 10.34], [10.441, 2.784, 6.018], [6.279, 2.517, 6.155], [1.749, 6.162, 6.503], [7.219, 9.412, 7.033], [8.988, 1.961, 8.104], [0.371, 0.961, 16.675], [9.367, 1.577, 12.514], [2.459, 2.173, 5.453], [8.832, 9.543, 7.134], [3.344, 8.147, 15.563], [3.685, 5.718, 15.634], [8.974, 3.958, 10.069], [0.653, 9.731, 14.588], [9.32, 8.074, 6.738], [2.61, 7.685, 8.823], [4.846, 8.746, 6.494], [6.202, 2.205, 7.753], [6.778, 5.261, 6.955], [6.396, 5.844, 12.464], [9.443, 6.507, 7.109], [0.041, 1.17, 10.183], [7.099, 0.714, 15.2], [1.699, 2.822, 7.945], [9.465, 6.393, 8.741], [7.808, 2.2, 5.703], [2.906, 8.775, 11.531], [6.176, 6.474, 10.96], [3.26, 8.761, 6.271], [7.976, 5.734, 12.793], [5.09, 1.649, 5.438], [9.194, 1.832, 6.479], [2.85, 1.686, 10.029], [10.671, 9.954, 16.116], [9.324, 9.931, 8.632], [10.218, 6.103, 11.227], [3.969, 6.852, 9.137], [2.619, 8.9, 7.748], [6.53, 4.688, 8.455], [3.158, 10.34, 11.713], [5.605, 2.921, 11.899], [3.077, 2.262, 8.581], [6.088, 8.315, 7.4], [6.265, 6.781, 6.91], [9.505, 5.374, 9.985], [1.524, 1.753, 12.288], [3.602, 1.123, 5.923], [4.151, 2.289, 12.228], [8.343, 5.433, 6.61], [1.749, 6.509, 8.111], [2.073, 8.25, 12.825], [0.216, 9.882, 12.06], [5.746, 3.326, 8.832], [9.203, 0.913, 9.312], [5.168, 7.437, 10.118], [5.972, 8.356, 9.033], [3.092, 10.142, 5.42], [4.138, 3.494, 8.681], [8.442, 6.729, 15.984], [0.598, 8.024, 22.398], [0.646, 9.775, 24.353], [10.025, 9.18, 19.747], [2.012, 9.774, 22.878], [4.826, 2.3, 16.176], [9.779, 6.121, 20.689], [7.261, 2.767, 22.896], [8.738, 7.892, 20.445], [5.85, 1.022, 22.408], [1.254, 9.518, 19.035], [5.164, 4.397, 18.49], [9.853, 4.518, 23.988], [1.093, 8.949, 17.052], [8.705, 9.771, 24.418], [3.954, 3.933, 16.758], [8.054, 4.818, 18.539], [8.372, 4.517, 22.61], [2.916, 5.547, 18.009], [7.261, 6.268, 22.896], [3.448, 9.772, 24.412], [8.707, 6.271, 24.418], [2.012, 2.773, 22.875], [0.505, 6.735, 18.492], [3.898, 8.012, 20.513], [5.617, 8.183, 19.184], [7.165, 10.027, 18.135], [7.264, 9.769, 22.892], [0.775, 6.246, 15.987], [5.114, 0.834, 18.901], [5.891, 2.767, 24.368], [5.846, 4.517, 22.41], [2.011, 6.274, 22.878], [3.127, 8.024, 22.594], [2.868, 8.198, 18.748], [8.376, 8.019, 22.604], [9.851, 8.02, 23.988], [6.324, 6.075, 19.009], [7.244, 6.476, 20.719], [5.847, 8.013, 22.409], [8.706, 2.767, 24.421], [9.853, 1.02, 23.987], [5.892, 6.266, 24.369], [6.075, 1.131, 17.017], [0.596, 4.522, 22.396], [3.449, 4.518, 19.723], [7.031, 8.572, 14.691], [1.839, 0.914, 18.973], [0.648, 2.773, 24.354], [2.328, 7.129, 16.991], [7.529, 2.806, 20.508], [4.594, 4.521, 23.99], [5.891, 9.77, 24.359], [1.005, 2.489, 17.765], [2.221, 6.35, 20.696], [3.13, 1.021, 22.592], [9.162, 9.46, 16.332], [4.594, 8.02, 23.99], [1.134, 4.236, 19.47], [7.402, 9.551, 20.703], [7.533, 8.447, 16.687], [3.126, 4.526, 22.594], [0.647, 6.271, 24.354], [3.491, 0.98, 20.223], [0.6, 1.027, 22.396], [4.596, 1.02, 23.988], [5.9, 6.927, 16.893], [9.865, 2.507, 19.008], [8.378, 1.02, 22.601], [9.39, 5.917, 17.373], [3.449, 2.772, 24.405], [3.449, 6.274, 24.409], [6.142, 9.793, 19.539], [5.65, 6.621, 13.694], [0.74, 5.794, 19.952], [6.77, 2.042, 12.578], [6.623, 10.061, 14.07], [5.357, 9.708, 16.499], [0.675, 4.586, 15.395], [4.012, 9.71, 15.392], [7.542, 10.129, 12.577], [2.987, 2.977, 18.229], [10.095, 4.041, 16.72], [7.468, 2.275, 17.79], [8.257, 3.07, 19.064], [5.657, 4.412, 12.465], [5.36, 6.124, 15.391], [4.4, 8.188, 11.331], [4.648, 6.134, 20.246], [2.973, 0.325, 15.836], [3.183, 2.806, 20.813], [4.886, 10.084, 13.832], [10.511, 4.742, 13.773], [9.681, 6.041, 12.912], [4.752, 9.864, 20.755], [2.342, 9.667, 20.757], [8.164, 7.397, 18.468], [1.964, 3.518, 15.907], [10.046, 7.642, 13.456]]}, "run_times": ["melt and quench of 2 cells with the learned potential PET-MAD, 64 runs (171 atoms): 2,425 to 5,981 s each on 4 vCPUs (AMD EPYC, Intel Xeon).", "r²SCAN relaxation, 128 runs (171 atoms): 120 to 1,253 s each on 16 vCPUs (AMD EPYC, Intel Xeon).", "HSE06 single point, 4 runs (171 atoms): 640 to 1,909 s each on 16 vCPUs (AMD EPYC, Intel Xeon)."]}